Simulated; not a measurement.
{"formula": "AlF3", "space_group": "Cmcm", "property": "electronic permittivity and Born charges", "method": {"name": "HSE06 perturbation theory, with the ions held, on the structure from r²SCAN", "program": "dft", "known_error": "In our tests of HSE06 on 19 crystals without moments, the electronic permittivity was typically 2% from the measured one, and at worst 35% too low."}, "notes": ["The indices and the reflectance, at normal incidence, hold well below the gap and above the vibrations, and the polarisability is by Clausius and Mossotti's relation. A single permittivity is a mean over directions, and the single index and the reflectance follow from the mean electronic permittivity. The principal indices are listed lowest first, and the birefringence is their spread.", "Tensors have x along a and y in the plane of a and b, and a Born tensor is that of the atom at its site's listed position, with a row for each direction of the field. An element's sites are numbered in the structure's order.", "The structure's stability wasn't tested in HSE06.", "The remaining notes are on the crystal's structure and ground state.", "A real form can lie above another if it is made at high pressure or temperature. DFT can also misrank two forms, as r²SCAN puts rutile above anatase, and hcp Co above bcc.", "The gap of a halide in r²SCAN is typically 25 to 35% too narrow, by our tests."], "values": {"electronic_permittivity": 1.78, "refractive_index": 1.34, "principal_refractive_indices": [1.334, 1.334, 1.341], "birefringence": 0.007, "reflectance_below_the_gap": 0.021, "electronic_polarisability_Å3_per_formula_unit": 2.42, "electronic_permittivity_tensor": [[1.78, 0, 0], [0, 1.78, 0], [0, 0, 1.8]], "born_charges_e": [{"site": "Al1", "mean": 2.93, "tensor": [[2.6, 0, 0], [0, 3.2, -0.09], [0, 0.09, 2.99]]}, {"site": "Al2", "mean": 2.93, "tensor": [[3.05, 0.27, -0.04], [0.26, 2.75, 0.05], [0.04, -0.07, 2.99]]}, {"site": "F1", "mean": -0.99, "tensor": [[-0.61, 0, 0], [0, -0.78, 0], [0, 0, -1.58]]}, {"site": "F2", "mean": -0.97, "tensor": [[-1.53, 0, 0], [0, -0.68, -0.02], [0, -0.01, -0.71]]}, {"site": "F3", "mean": -0.99, "tensor": [[-0.73, 0.06, 0], [0.06, -0.66, 0], [0, 0, -1.58]]}, {"site": "F4", "mean": -0.97, "tensor": [[-0.89, -0.37, -0.02], [-0.37, -1.31, 0.01], [-0.02, 0.01, -0.71]]}]}, "measured": ["Measured on AlF3 (R-3c): refractive index 1.376.", "Measured on AlF3 (R-3c): refractive index 1.38 (average index).", "Measured on AlF3 (triclinic): refractive index 1.38 (at 589 nm)."], "structure": {"cell": {"a": 6.927, "b": 11.936, "c": 7.083}, "sites": [["Al", "4a", 0, 0, 0], ["Al", "8d", 0.25, 0.25, 0], ["F", "4c", 0, 0.0274, 0.25], ["F", "8f", 0, 0.2861, 0.0355], ["F", "8g", 0.2223, 0.7269, 0.25], ["F", "16h", 0.1841, 0.1051, 0.5313]], "relaxed_in": "r²SCAN", "starting_structure": "a measured one from the Crystallography Open Database"}, "ground_state": {"method": "r²SCAN", "program": "dft", "energy_above_hull_meV_per_atom": 8, "magnetic_order": "none"}, "notes_on_the_results": {"notes": ["The remaining notes are on the crystal's structure and ground state.", "The crystal lies 8 meV per atom above another structure of this formula, a measured one (COD 1000467) in space group R-3c."]}, "run_times": {"this_property": ["HSE06 single point (24 atoms, 16 k-points): 12 s on 16 vCPUs (AMD EPYC).", "HSE06 DFPT permittivity and Born charges with their ground state (24 atoms, 16 k-points): 4.9 min on 16 vCPUs (AMD EPYC).", "Together these used 81 vCPU-minutes."]}}